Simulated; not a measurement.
{"material": "amorphous Si₆₁N₃₉ at 2.563 g/cm³", "family": "covalent amorphous films", "design": {"base": "Si", "second": "N", "second_percent": 39, "third": null, "third_percent": 0, "fourth": null, "fourth_percent": 0, "packing": 94}, "nominal_atomic_percent": {"N": 39.0, "Si": 61.0}, "method": "One cell of this glass, which learned potentials quenched from the melt and DFT then relaxed. One cell's values scatter about the glass's. Springs hindered gas molecules from forming while it was hot, and where there is Si they also hinder any O from bonding to C or H. The density is an input. So fast a quench leaves far more dangling bonds than a real film has, and the composition may really crystallise or unmix. VASP then calculated the cells in r²SCAN+rVV10 at one k-point, without spin. A cell counts as relaxed if no force is over 0.15 eV/Å. A learned potential proposes how the ions follow a strain or a field, and directions in which it slides are pinned. That can leave one cell's modulus a fifth too high. The moduli are Voigt's averages, an upper bound. Neighbours are counted within 0.4 Å of the sum of their covalent radii but not across four-membered rings, and their means are over the atoms other than hydrogen. The mean bond length averages each kind of bond's median, and leaves out bonds to hydrogen. The formation energy is from the elements' crystals and molecules, whose runs had their own cutoff and k-meshes, with no correction. The electrons' responses are plain r²SCAN's. The spectrum is of independent electrons on a finer mesh, with the empty bands raised by HSE06's shift. The index is at 633 nm, from ε∞ in a finite field, with that spectrum's dispersion. A defect's absorption can pull a cell's index below √ε∞.", "check_against_measurements": {"summary": "Against measurements on deposited films, at their measured densities, this method's mean error, and its root-mean-square error in a change, were: Young's modulus 15% high and 31% (9 cases, and 4 with no value); index 31% high and 76% (10 cases, and 7 with no value); dielectric constant κ 4% low and 23% (13 cases, and 1 with no value). Over amorphous materials of all sorts, they were 1% high and 2% for 50 bond lengths, and 1% high and 13% for 53 coordination numbers. The index did no better than predicting no change. No formation energy or thermal conductivity was compared.", "properties": {"Young's modulus": {"bar": "missed, with an error in a change of 31%, against a bar of 22% and 143% for predicting no change", "least_change_taken_as_resolved": "37%"}, "dielectric constant κ": {"bar": "missed, with an error in a change of 23%, against a bar of 15% and 40% for predicting no change", "least_change_taken_as_resolved": "27%"}, "mean bond length": {"bar": "missed, with an error in a change of 2.7% among films, against a bar of 2% and 22% for predicting no change", "least_change_taken_as_resolved": "4%"}, "mean coordination number": {"bar": "missed, with an error in a change of 13% (15% among films), against a bar of 10% and 69% for predicting no change", "least_change_taken_as_resolved": "17%"}}, "failed": {"refractive index": "an error in a change of 76%, against a bar of 3.5% and 18% for predicting no change"}}, "atoms_in_the_cell": {"N": 40, "Si": 62}, "density_g_per_cm3": 2.563, "youngs_modulus_gpa": 179.0, "mean_coordination": 3.549, "mean_bond_length_angstrom": 1.962, "formation_energy_ev_per_atom": -0.634, "pressure_gpa": -3.868, "bulk_modulus_gpa": 113.168, "shear_modulus_gpa": 72.389, "hse06_gap_between_levels_at_gamma_ev": 0.326, "failures": ["It gave no response to a field. Its gap in r²SCAN is under 0.25 eV, which is too narrow for a finite field."], "structure_from_the_learned_potential": {"cubic_cell_side_angstrom": 11.425, "positions_angstrom": {"N": [[8.059, 4.67, 6.196], [4.854, 7.566, 5.966], [7.603, 7.516, 10.027], [1.095, 7.633, 4.348], [6.593, 8.961, 7.761], [7.719, 7.51, 5.618], [10.176, 0.432, 5.016], [8.3, 1.905, 6.464], [0.104, 8.131, 7.012], [6.626, 0.386, 7.811], [8.395, 4.807, 9.926], [6.226, 3.357, 7.962], [1.195, 4.777, 4.193], [0.878, 0.378, 1.404], [10.424, 8.887, 9.449], [10.316, 6.189, 5.325], [9.998, 3.696, 8.007], [0.869, 4.974, 6.919], [2.49, 9.295, 5.983], [10.432, 3.378, 5.327], [8.149, 1.863, 9.688], [0.875, 10.434, 3.816], [3.57, 9.114, 3.798], [9.37, 11.288, 8.069], [0.817, 1.929, 3.848], [7.904, 10.417, 5.746], [7.349, 10.429, 10.03], [6.544, 6.162, 7.817], [5.212, 4.754, 5.67], [10.329, 10.889, 10.98], [10.027, 8.974, 4.697], [9.1, 8.617, 0.7], [5.483, 1.873, 5.763], [3.34, 2.81, 4.382], [1.073, 3.588, 9.348], [5.058, 10.421, 5.964], [9.183, 6.732, 7.825], [11.339, 6.157, 9.293], [7.636, 8.916, 3.134], [9.859, 10.649, 2.387]], "Si": [[8.274, 8.941, 4.791], [4.298, 0.566, 5.815], [7.821, 3.258, 1.354], [1.437, 0.488, 3.06], [10.581, 2.01, 4.271], [1.875, 3.298, 3.578], [11.389, 2.984, 10.62], [7.933, 0.282, 8.974], [1.912, 9.171, 4.348], [1.269, 6.616, 10.358], [2.747, 1.207, 7.633], [2.804, 7.325, 8.747], [6.499, 7.831, 2.189], [10.464, 9.127, 11.186], [3.217, 6.365, 2.037], [0.044, 4.619, 8.389], [10.785, 4.348, 1.027], [2.561, 3.157, 1.291], [4.563, 7.937, 10.214], [4.208, 8.468, 2.299], [2.96, 0.494, 9.966], [4.118, 9.068, 5.481], [1.06, 8.261, 0.592], [6.457, 4.708, 6.907], [6.669, 8.898, 9.491], [2.145, 6.239, 4.037], [7.946, 7.401, 0.302], [1.463, 1.459, 0.134], [9.235, 3.265, 9.509], [4.504, 11.293, 0.229], [2.739, 5.166, 0.11], [8.816, 6.254, 6.183], [5.287, 3.474, 9.535], [6.913, 2.056, 10.963], [10.573, 0.259, 1.11], [10.62, 7.513, 8.401], [4.982, 5.591, 10.911], [9.839, 2.355, 2.004], [3.566, 1.107, 3.68], [9.184, 3.38, 6.505], [4.962, 3.254, 4.809], [6.395, 7.555, 6.793], [6.535, 10.397, 6.821], [3.243, 9.248, 0.333], [1.347, 10.975, 8.513], [3.974, 6.028, 5.665], [11.099, 7.734, 5.347], [8.658, 5.15, 0.241], [6.863, 11.104, 0.178], [9.015, 0.267, 6.3], [6.637, 1.922, 7.039], [5.448, 5.604, 1.898], [10.576, 10.452, 3.984], [8.459, 9.772, 1.832], [1.65, 8.907, 7.431], [2.755, 3.32, 8.722], [4.481, 1.787, 1.662], [11.421, 4.803, 5.421], [10.549, 10.647, 9.197], [5.916, 3.429, 2.638], [2.575, 5.322, 7.407], [7.961, 6.22, 8.95]]}}, "structure_relaxed_by_dft": {"cubic_cell_side_angstrom": 11.425, "positions_angstrom": {"N": [[8.054, 4.669, 6.207], [4.853, 7.574, 5.971], [7.597, 7.514, 10.041], [1.099, 7.634, 4.34], [6.58, 8.966, 7.772], [7.718, 7.517, 5.632], [10.16, 0.44, 4.99], [8.295, 1.897, 6.458], [0.098, 8.123, 7.011], [6.618, 0.387, 7.825], [8.398, 4.799, 9.938], [6.23, 3.352, 7.976], [1.202, 4.777, 4.198], [0.893, 0.393, 1.385], [10.437, 8.876, 9.452], [10.31, 6.191, 5.321], [10.001, 3.669, 7.999], [0.862, 4.975, 6.911], [2.479, 9.298, 5.996], [10.425, 3.378, 5.318], [8.167, 1.856, 9.695], [0.871, 10.427, 3.795], [3.572, 9.125, 3.817], [9.363, 11.282, 8.059], [0.825, 1.919, 3.849], [7.896, 10.412, 5.755], [7.332, 10.425, 10.041], [6.535, 6.163, 7.827], [5.202, 4.758, 5.665], [10.328, 10.894, 10.97], [10.026, 8.981, 4.692], [9.085, 8.636, 0.701], [5.485, 1.884, 5.772], [3.351, 2.802, 4.369], [1.079, 3.598, 9.352], [5.041, 10.438, 5.98], [9.175, 6.719, 7.833], [11.33, 6.138, 9.276], [7.651, 8.904, 3.14], [9.86, 10.673, 2.368]], "Si": [[8.272, 8.945, 4.802], [4.285, 0.59, 5.824], [7.841, 3.232, 1.363], [1.452, 0.481, 3.048], [10.586, 2.018, 4.255], [1.881, 3.298, 3.58], [11.405, 3.023, 10.649], [7.93, 0.275, 8.98], [1.914, 9.176, 4.358], [1.281, 6.548, 10.316], [2.688, 1.253, 7.579], [2.794, 7.357, 8.758], [6.501, 7.801, 2.241], [10.438, 9.138, 11.185], [3.307, 6.282, 2.09], [0.036, 4.603, 8.373], [10.851, 4.427, 1.037], [2.532, 3.183, 1.296], [4.549, 7.909, 10.251], [4.19, 8.406, 2.34], [2.962, 0.549, 9.88], [4.111, 9.077, 5.497], [1.069, 8.256, 0.46], [6.447, 4.711, 6.909], [6.646, 8.892, 9.502], [2.16, 6.235, 4.047], [7.94, 7.391, 0.327], [1.481, 1.485, 0.118], [9.249, 3.26, 9.515], [4.45, 11.313, 0.163], [2.749, 5.197, 0.129], [8.809, 6.253, 6.182], [5.273, 3.492, 9.536], [6.919, 2.07, 10.966], [10.583, 0.292, 1.087], [10.613, 7.499, 8.396], [4.991, 5.571, 10.927], [9.883, 2.405, 1.983], [3.568, 1.092, 3.675], [9.177, 3.371, 6.496], [4.974, 3.255, 4.797], [6.39, 7.558, 6.803], [6.523, 10.405, 6.832], [3.272, 9.238, 0.409], [1.346, 10.969, 8.54], [3.966, 6.043, 5.685], [11.098, 7.736, 5.337], [8.677, 5.144, 0.26], [6.835, 11.096, 0.186], [9.013, 0.264, 6.295], [6.64, 1.917, 7.045], [5.52, 5.521, 1.916], [10.571, 10.457, 3.97], [8.446, 9.795, 1.84], [1.632, 8.918, 7.44], [2.756, 3.351, 8.694], [4.45, 1.798, 1.632], [11.417, 4.803, 5.414], [10.559, 10.648, 9.175], [5.957, 3.34, 2.646], [2.561, 5.352, 7.403], [7.954, 6.212, 8.963]]}}, "run_times": ["melt and quenches on learned NEPs in LAMMPS, and an anneal on PET-MAD-S 1.6, 6 runs (98 to 102 atoms): 2,310 to 4,215 s each on 4 vCPUs (AMD EPYC, Intel Xeon).", "r²SCAN+rVV10 relaxation in VASP, 6 runs (98 to 102 atoms): 343 to 800 s each on 16 vCPUs (AMD EPYC, Intel Xeon).", "r²SCAN response to a field in VASP, 3 runs (98 to 102 atoms): 1,885 to 2,125 s each on 16 vCPUs (AMD EPYC).", "r²SCAN+rVV10 force constants in VASP, 3 runs (98 to 102 atoms): 558 to 956 s each on 16 vCPUs (AMD EPYC).", "r²SCAN+rVV10 elastic constants in VASP, 6 runs (98 to 102 atoms): 581 to 1,146 s each on 16 vCPUs (AMD EPYC, Intel Xeon).", "HSE06 levels in VASP, 4 runs (98 to 102 atoms): 112 to 931 s each on 16 vCPUs (AMD EPYC, Intel Xeon).", "r²SCAN optical spectrum in VASP, 4 runs (98 to 102 atoms): 458 to 707 s each on 16 vCPUs (AMD EPYC, Intel Xeon).", "r²SCAN response to a field in VASP (again, by damped steps, as the Born charges had missed their sum rule) (98 atoms): 3,893 s on 16 vCPUs (AMD EPYC).", "r²SCAN response to a field in VASP, with no result: 92 s on 16 vCPUs (AMD EPYC)."]}